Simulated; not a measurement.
{"formula": "C24H10N2Na2O18Zn4", "space_group": "C2/m", "property": "electric field gradients and quadrupole couplings", "method": {"name": "r²SCAN+rVV10", "program": "dft", "known_error": "In our tests on 74 crystals, 83 quadrupole couplings of various elements lay typically 10% from the measured ones, and within 25% four times in five, though small ones can be far off."}, "notes": ["The gradients are for atoms at rest. Vzz is the tensor's principal value of largest size. A coupling is the size of eQVzz/h, for the isotope's tabulated quadrupole moment Q (Stone, IAEA, INDC(NDS)-0833, 2021). A site's number counts its element's sites in the structure's order.", "Our tests had no ²H, and no ¹⁴N in a molecule. Where water or a CH₃, NH₃ or NH₄ group turns, a measured coupling is an average, and can be far smaller.", "The remaining notes are on the crystal's structure and ground state.", "The gap in r²SCAN+rVV10 is typically 20 to 30% too narrow, by our tests."], "caution": "Some of these results are doubtful; see the notes after them.", "values": {"sites": {"Na": {"Vzz_1e21_V_per_m2": 1.2, "asymmetry": 0.01, "Vzz_axis": "at 90° to its shortest bond (to O)", "isotope": "23Na", "quadrupole_coupling_size_MHz": 3.02, "highest_NQR_line_MHz": 1.51}, "Zn": {"Vzz_1e21_V_per_m2": -3.47, "asymmetry": 0.13, "isotope": "67Zn", "quadrupole_coupling_size_MHz": 10.2, "highest_NQR_line_MHz": 3.06}, "C1": {"Vzz_1e21_V_per_m2": 2.26, "asymmetry": 0.07}, "C2": {"Vzz_1e21_V_per_m2": 3.74, "asymmetry": 0.08}, "C3": {"Vzz_1e21_V_per_m2": 3.22, "asymmetry": 0.68}, "C4": {"Vzz_1e21_V_per_m2": 1.75, "asymmetry": 0.62}, "C5": {"Vzz_1e21_V_per_m2": 3.84, "asymmetry": 0.5}, "C6": {"Vzz_1e21_V_per_m2": 3.29, "asymmetry": 0.2}, "C7": {"Vzz_1e21_V_per_m2": 3.9, "asymmetry": 0.34}, "O1": {"Vzz_1e21_V_per_m2": -10.4, "asymmetry": 0.62, "isotope": "17O", "quadrupole_coupling_size_MHz": 6.42, "highest_NQR_line_MHz": 1.81}, "O2": {"Vzz_1e21_V_per_m2": 10.5, "asymmetry": 0.79, "isotope": "17O", "quadrupole_coupling_size_MHz": 6.47, "highest_NQR_line_MHz": 1.77}, "O3": {"Vzz_1e21_V_per_m2": -13.1, "asymmetry": 0.32, "isotope": "17O", "quadrupole_coupling_size_MHz": 8.08, "highest_NQR_line_MHz": 2.38}, "O4": {"Vzz_1e21_V_per_m2": -11.0, "asymmetry": 0.82, "isotope": "17O", "quadrupole_coupling_size_MHz": 6.84, "highest_NQR_line_MHz": 1.86}, "O5": {"Vzz_1e21_V_per_m2": -12.4, "asymmetry": 0.86, "isotope": "17O", "quadrupole_coupling_size_MHz": 7.67, "highest_NQR_line_MHz": 2.08}, "N": {"Vzz_1e21_V_per_m2": -9.49, "asymmetry": 0.43, "isotope": "14N", "quadrupole_coupling_size_MHz": 4.69, "highest_NQR_line_MHz": 4.03}, "H1": {"Vzz_1e21_V_per_m2": 2.97, "asymmetry": 0.1, "isotope": "2H", "quadrupole_coupling_size_MHz": 0.205, "highest_NQR_line_MHz": 0.159}, "H2": {"Vzz_1e21_V_per_m2": 2.83, "asymmetry": 0.09, "isotope": "2H", "quadrupole_coupling_size_MHz": 0.196, "highest_NQR_line_MHz": 0.151}, "H3": {"Vzz_1e21_V_per_m2": 2.87, "asymmetry": 0.02, "isotope": "2H", "quadrupole_coupling_size_MHz": 0.199, "highest_NQR_line_MHz": 0.15}, "H4": {"Vzz_1e21_V_per_m2": 2.7, "asymmetry": 0.08, "isotope": "2H", "quadrupole_coupling_size_MHz": 0.186, "highest_NQR_line_MHz": 0.144}}}, "structure": {"cell": {"a": 10.172, "b": 17.894, "c": 7.461, "beta": 107.74}, "sites": [["Na", "4g", 0, 0.2477, 0], ["Zn", "8j", 0.1621, 0.276, 0.649], ["C", "4i", 0.298, 0, 0.0329], ["C", "4i", 0.3312, 0, 0.6782], ["C", "8j", 0.0176, 0.0388, 0.3555], ["C", "8j", 0.1794, 0.4322, 0.2357], ["C", "8j", 0.1881, 0.3615, 0.3423], ["C", "8j", 0.1965, 0.4324, 0.0563], ["C", "8j", 0.2217, 0.3636, 0.9562], ["O", "4h", 0, 0.2277, 0.5], ["O", "8j", 0.1143, 0.3306, 0.8498], ["O", "8j", 0.1579, 0.1529, 0.0315], ["O", "8j", 0.1929, 0.3652, 0.5126], ["O", "8j", 0.1954, 0.3007, 0.2569], ["N", "4h", 0, 0.0769, 0.5], ["H", "4h", 0, 0.1724, 0.5], ["H", "4i", 0.2829, 0, 0.1709], ["H", "4i", 0.3423, 0, 0.5386], ["H", "8j", 0.0311, 0.071, 0.2388]], "relaxed_in": "r²SCAN+rVV10", "starting_structure": "a measured one from the Crystallography Open Database"}, "ground_state": {"method": "r²SCAN+rVV10", "program": "dft", "energy_above_hull_meV_per_atom": 176, "magnetic_order": "none"}, "notes_on_the_results": {"notes": ["Where the asymmetry is near 1, Vzz's sign and axis say little."]}, "run_times": {"this_property": ["r²SCAN+rVV10 single point with electric field gradients (60 atoms, 75 k-points): 24 s on 16 vCPUs (AMD EPYC)."]}}